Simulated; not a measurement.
{"formula": "C8H20Cl4N2Pb", "space_group": "P2_1/c", "property": "Bader charges", "method": {"name": "r²SCAN+rVV10, with Bader's analysis of the density", "program": "our DFT code", "known_error": "In our tests on over 100 crystals, our DFT code's and VASP's mean charges of an element differed by 0.01 e in the median, and by about 0.3 e at most, in perchlorates, where our DFT code's match a calculation with all the electrons."}, "notes": ["Sites are numbered by element in the order of the structure's list, and are given only where an element's atoms differ by 0.05 e or more.", "A Bader charge is not an oxidation state: in a salt it's usually smaller, and in an alloy it also counts how the atoms share the space.", "Our own script averages the atoms' charges, and gives any maximum of the density on a bond between two like atoms of a non-metal or metalloid to those atoms.", "The values leave out spin–orbit coupling.", "The remaining notes are on the crystal's structure and ground state.", "Without spin–orbit coupling, the gap in r²SCAN+rVV10 of a halide of Tl or Pb is typically about 10% too narrow.", "With spin–orbit coupling a gap in r²SCAN+rVV10 is usually too narrow, so it needn't be nearer the real one than the gap without."], "values": {"mean_charges_e": {"N": -1.15, "H": 0.17, "Pb": 1.32, "C": 0.07, "Cl": -0.73}, "charges_of_unlike_sites_e": {"H1": 0.48, "H2": 0.48, "H3": 0.48, "H4": 0.07, "H5": 0.03, "H6": 0.03, "H7": 0.02, "H8": 0.03, "H9": 0.01, "H10": 0.03, "C1": 0.3, "C2": -0.01, "C3": 0.0, "C4": 0.0}, "mean_basin_volumes_Å3": {"N": 13.1, "H": 5.7, "Pb": 23.8, "C": 8.9, "Cl": 34.8}}, "structure": {"cell": {"a": 12.918, "b": 7.61, "c": 8.031, "beta": 107.19}, "sites": [["N", "4e", 0.1915, 0.0264, 0.5289], ["H", "4e", 0.1252, 0.5235, 0.059], ["H", "4e", 0.178, 0.0255, 0.3956], ["H", "4e", 0.2014, 0.157, 0.5683], ["H", "4e", 0.2682, 0.7165, 0.0946], ["H", "4e", 0.3298, 0.618, 0.4059], ["H", "4e", 0.3404, 0.1006, 0.8361], ["H", "4e", 0.3945, 0.1088, 0.5394], ["H", "4e", 0.4118, 0.6057, 0.9652], ["H", "4e", 0.481, 0.7075, 0.2789], ["H", "4e", 0.4739, 0.5117, 0.6758], ["Pb", "2a", 0, 0, 0], ["C", "4e", 0.2898, 0.5778, 0.1153], ["C", "4e", 0.3492, 0.5379, 0.307], ["C", "4e", 0.3933, 0.5314, 0.0687], ["C", "4e", 0.4562, 0.57, 0.2614], ["Cl", "4e", 0.0433, 0.6917, 0.2179], ["Cl", "4e", 0.2253, 0.0748, 0.1506]], "relaxed_in": "r²SCAN+rVV10", "starting_structure": "a measured one from the Crystallography Open Database"}, "ground_state": {"method": "r²SCAN+rVV10", "program": "our DFT code", "energy_above_hull_meV_per_atom": 116, "magnetic_order": "none"}, "run_times": {"this_property": ["Our DFT code, r²SCAN+rVV10 single point with Bader charges (70 atoms, 60 k-points): 40 s on 16 vCPUs (AMD EPYC)."]}}